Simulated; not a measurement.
{"formula": "NaSr2ReN4", "space_group": "P2_1/m", "property": "effective masses", "method": {"name": "r²SCAN without spin–orbit coupling or phonons, as the bare bands' conductivity masses, averaged over each edge's carriers at 300 K", "program": "The DFT code and BoltzTraP2 26.3.1", "known_error": "In our tests against HSE06 with spin–orbit coupling, r²SCAN's mean masses were 8% off for the electrons of 12 semiconductors and 13% off for the holes of nine, which were mostly too light."}, "notes": ["A carrier's mass is the harmonic mean over directions.", "The distance to the next band is the least at one k-point, among the states within 0.1 eV of the edge.", "The remaining notes are on the crystal's structure and ground state.", "The gap in r²SCAN is typically 20 to 30% too narrow, by our tests."], "values": {"electron_mass_mₑ": 0.99, "electron_masses_by_direction_mₑ": {"along b": 0.76, "at 15° from [10−1]": 0.78, "at 20° from the normal to the bc plane": 2.3}, "electron_density_of_states_mass_mₑ": 1.1, "effective_density_of_conduction_states_at_300_K_per_cm3": 2.9e+19, "conduction_bottom_at": "Γ", "distance_to_the_next_conduction_band_eV": 0.71, "hole_mass_mₑ": 2.3, "hole_masses_by_direction_mₑ": {"along b": 0.98, "at 9° from the normal to the ab plane": 5.2, "at 9° from a": 9.9}, "hole_density_of_states_mass_mₑ": 5.8, "effective_density_of_valence_states_at_300_K_per_cm3": 3.5e+20, "valence_top_at": "Γ", "distance_to_the_next_valence_band_eV": 0.22}, "structure": {"cell": {"a": 6.165, "b": 5.992, "c": 7.216, "beta": 103.4}, "sites": [["Na", "2e", 0.2371, 0.25, 0.3096], ["Sr", "2e", 0.7609, 0.25, 0.458], ["Sr", "2e", 0.7721, 0.25, 0.9634], ["Re", "2e", 0.2365, 0.25, 0.7939], ["N", "2e", 0.3827, 0.25, 0.04], ["N", "2e", 0.4392, 0.25, 0.6439], ["N", "4f", 0.0501, 0.0106, 0.7444]], "relaxed_in": "r²SCAN", "starting_structure": "a calculated one from the Open Quantum Materials Database"}, "ground_state": {"method": "r²SCAN", "program": "dft", "energy_above_hull_meV_per_atom": 0, "magnetic_order": "none"}, "run_times": {"this_property": ["r²SCAN single point with band energies, 5 runs (16 atoms, 36 k-points): from 6 s (bands at 63 k-points) to 33 s (bands at 292 k-points) on 16 vCPUs, summing to 97 s.", "r²SCAN single point with band energies (16 atoms, 36 k-points, bands at 1 k-point): 12 s on 4 vCPUs (Intel Xeon).", "BoltzTraP2, band interpolation and Boltzmann transport (16 atoms, 5 bands, 578 irreducible k-points): 5 s on 4 vCPUs (AMD EPYC).", "Together these used 27 vCPU-minutes."]}}